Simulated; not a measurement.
{"step": "SiIN(CH3)2* → N(CH3)2* + SiI*", "face": "HfSi(210)", "about": "Part of a network of reactions for the thermal atomic layer deposition of HfSi on itself. The slab was cut from the crystal at rev-vdW-DF2's lattice (a = 6.878, b = 3.778, c = 5.234 Å), and is 6.0 Å thick, with its lowest 42% of atoms held and Si outermost. In rev-vdW-DF2 it had the lowest surface energy of 39 endings of 9 low-index faces that aren't polar, each in its smallest cell, at chemical potentials midway between those of the film's equilibria with its two neighbouring solids. In rev-vdW-DF2's tests of this slab with Cl, CO and an adatom, a finer k-mesh than the energies' moved an energy of adsorption by up to 0.004 eV (0.2%), a wider cell (where the site was the same) by 0.009 eV (0.5%), and more held layers by 0.07 eV (4.1%), where the percentages are of those energies' mean size.", "method": "Plane-wave PAW DFT in our DFT code. rev-vdW-DF2 made the structures and vibrations, from starts that learned potentials proposed, and r²SCAN+rVV10, optB88-vdW and RPBE are single points on those structures. optB88-vdW is close kin to rev-vdW-DF2, so their agreement shows little, and RPBE has no dispersion, so it binds large fragments too weakly. A star marks what is adsorbed. Each fragment is alone in its cell on a clean face, where a film that grows is crowded and rough. Energies are electronic, with no zero-point energy unless they say so. The slab is Hf24Si24, with its lowest 20 atoms held, in a cell of 1.07 nm² by 22.5 Å, with a dipole correction. Its k-mesh is 2×2 shifted for structures and 3×3 for energies, which are extrapolated from a Gaussian smearing of 0.2 eV. Each energy had a search for lower electronic states. rev-vdW-DF2's also tested for a magnet, and the other methods have spin only where it found one. Wavenumbers are with the slab held still, so by the reduced mass the stretch of a bond to one of its atoms is too low, by up to about half where that atom is much the lighter. Reactants and products are each at their lowest found, and apart, from runs that aren't among those timed here. Atoms count as bonded within 1.22 times the sum of their covalent radii plus 0.1 Å, and hollows of different stacking aren't told apart.", "search": "The learned potential PET-MAD began 18 scans and 40 guesses with the bonds half made, and refined the lowest, which it also tried at 24 other places. Another learned potential climbed from 32 copies of the lowest tops. DFT tried 2 of the lowest paths, and a lower one may exist. Moves between sites and conformers are taken to be faster than the step. One calculator jumped between all these structures, which is the likely cause of any warning on its trajectory's energy.", "known_errors": ["Against 15 barriers of small molecules on Ru, Rh, Ir and NiAl, derived from measurements (three are those of functionals that match molecular beams, one of them RPBE), the mean absolute error was 0.41 eV (46% of the mean size) in rev-vdW-DF2, 0.50 (55%) in r²SCAN+rVV10, 0.35 (39%) in optB88-vdW and 0.16 (18%) in RPBE. On average rev-vdW-DF2 put the 7 from the gas 0.56 eV (77%) too low, the 5 splittings on the surface 0.29 eV (31%) too low and the 3 recombinations 0.28 eV (22%) too high. In rev-vdW-DF2, 29 differences between them of over 0.2 eV (0.87 on average) were 58% off, and 86% had the right sign. So rev-vdW-DF2 missed our pass mark (0.2 eV and 25%, with differences under 50% off and 85% right in sign). RPBE met it. Trends between faces are barely tested. No measured case had a halogen, a precursor or a large ligand, or was on Mo or a silicide.", "A random 162 steps were searched again on PET-MAD alone, about three times as hard and from another seed. In rev-vdW-DF2 its top was over 0.1 eV lower (about 14% of a typical barrier) in 24, and that much higher in 11. Only 10 of the lower ones were converged saddles that lead to the products, and those were at most 0.5 eV lower.", "As a test of the program alone, VASP made r²SCAN+rVV10 single points on the same structures for 1099 steps of smaller fragments without spin. Its barriers differed from our DFT code's by a mean 0.004 eV (0.6% of their mean size), and by at most 0.03."], "outcome": "The top is a saddle that was converged on DFT's forces, with a negative curvature along its mode. DFT relaxations from its two sides gave the structures before and after it. Those could stop at 0.05 eV/Å, so either may be a shelf and no true minimum.", "top_above_the_reactants_eV": {"rev-vdW-DF2": 0.85, "r²SCAN+rVV10": 1.01, "optB88-vdW": 0.82, "RPBE": 0.76, "range": "0.25 eV, 29% of their mean size (0.19 eV without RPBE)"}, "reaction_energy_eV": {"rev-vdW-DF2": 0.5, "r²SCAN+rVV10": 0.59, "optB88-vdW": 0.44, "RPBE": 0.23, "range": "0.36 eV, 82% of their mean size (0.15 eV without RPBE)", "signs": "agree"}, "rates": {"about": "By transition-state theory, at kT/h over the highest in free energy of the top and the two sides, with no tunnelling, diffusion or count of equivalent paths. Where two fragments meet, a constant is per site, and is to be multiplied by both coverages. The adsorbate's atoms vibrate harmonically on a rigid slab, with imaginary modes and those under 50 cm⁻¹ raised to that, which understates the entropy of what is loosely bound.", "°C": [200, 300, 400], "forward": {"rev-vdW-DF2_zero_point_change_to_the_top_eV": -0.05, "rev-vdW-DF2_prefactor_over_the_top_at_300_°C_per_s": "1.9e+13", "log10_rate_constant_per_s": {"rev-vdW-DF2": [4.8, 6.3, 7.4], "r²SCAN+rVV10": [3.0, 4.8, 6.1], "optB88-vdW": [5.1, 6.6, 7.6], "RPBE": [5.7, 7.1, 8.1], "range": [2.7, 2.3, 2.0], "range_without_RPBE": [2.1, 1.8, 1.5]}}, "backward": {"rev-vdW-DF2_zero_point_change_to_the_top_eV": 0.0, "rev-vdW-DF2_prefactor_over_the_top_at_300_°C_per_s": "1.6e+12", "log10_rate_constant_per_s": {"rev-vdW-DF2": [8.6, 9.2, 9.7], "r²SCAN+rVV10": [7.7, 8.5, 9.1], "optB88-vdW": [8.3, 9.0, 9.5], "RPBE": [6.7, 7.6, 8.3], "range": [1.9, 1.6, 1.4], "range_without_RPBE": [0.9, 0.7, 0.6]}}}, "in_rev-vdW-DF2": {"apart": {"SiIN(CH3)2*": "N to 1 Hf; Si to 2 Hf and 1 Si; I to 1 Hf", "N(CH3)2*": "N to 1 Hf", "SiI*": "Si to 2 Hf and 1 Si; I to 1 Hf"}, "along_the_path": {"before": {"eV_against_the_top_on_the_structures_mesh": -0.67, "parting_N5–Si10_Å": 1.86, "bonded": "N to 1 Hf; Si to 2 Hf and 1 Si; I to 1 Hf"}, "top": {"eV_against_the_top_on_the_structures_mesh": 0.0, "parting_N5–Si10_Å": 2.83, "bonded": "N to 1 Hf; Si to 3 Hf and 1 Si; I to 1 Hf"}, "after": {"eV_against_the_top_on_the_structures_mesh": -0.14, "parting_N5–Si10_Å": 3.39, "bonded": "N to 1 Hf; Si to 3 Hf and 1 Si; I to 1 Hf"}}, "at_the_top": {"bonds_to_the_slab_Å": {"N5–Hf(s)": [2.11], "Si10–Hf(s)": [2.59, 3.08, 3.35], "Si10–Si(s)": [2.78], "I11–Hf(s)": [2.95]}, "own_bonds_Å": {"C1–N5": 1.47, "N5–C6": 1.47, "Si10–I11": 2.7}, "bader_charge_e": -0.87, "bader_charges_e": {"C1": 0.32, "N5": -1.11, "C6": 0.31, "Si10": 0.05, "I11": -0.44}, "work_function_eV": {"clean": 4.4, "with_it": 4.15}, "d_band_centre_of_the_bonded_atoms_when_clean_eV": 1.4, "largest_move_of_a_slab_atom_Å": 0.37, "wavenumbers_cm-1": "76i 30 56 71 84 97 112 127 171 207 222 278 291 338 505 920 1007 1052 1093 1104 1201 1374 1399 1413 1422 1432 1443 2871 2877 2916 2923 3016 3020", "structure_Å": "C1 0.00 0.00 2.94; H2 -0.08 -1.05 3.29; H3 0.13 0.64 3.83; H4 -0.94 0.28 2.45; N5 1.14 0.13 2.03; C6 2.36 -0.08 2.83; H7 2.49 0.72 3.57; H8 2.28 -1.04 3.38; H9 3.25 -0.12 2.20; Si10 0.93 2.89 1.46; I11 -1.31 3.95 2.51; Hf(s) 1.20 0.23 -0.07; Si(s) -0.59 2.30 -0.79; Hf(s) 1.85 3.54 -0.87; Hf(s) -1.14 4.86 -0.28"}}, "run_times": ["a search for a fragment's poses with the learned potential PET-MAD (59 atoms): 459 s on 16 vCPUs (AMD EPYC).", "a search for a step's saddles with the learned potential PET-MAD (59 atoms): 730 s on 16 vCPUs (AMD EPYC).", "rev-vdW-DF2 search for a saddle and its ends in our DFT code, with the learned potential PET-MAD choosing the steps (59 atoms): 1,478 s on 16 vCPUs (Intel Xeon).", "rev-vdW-DF2 relaxation of a slab in our DFT code (48 atoms): 69 s on 16 vCPUs (Intel Xeon).", "rev-vdW-DF2 single point on a slab in our DFT code, with a search for lower electronic states, 3 runs (48 to 59 atoms): 25 to 333 s each on 16 vCPUs (Intel Xeon).", "r²SCAN+rVV10 single point on a slab in our DFT code, with a search for lower electronic states, 2 runs (48 to 59 atoms): 90 to 166 s each on 16 vCPUs (AMD EPYC, Intel Xeon).", "optB88-vdW single point on a slab in our DFT code, with a search for lower electronic states, 2 runs (48 to 59 atoms): 50 to 159 s each on 16 vCPUs (AMD EPYC, Intel Xeon).", "RPBE single point on a slab in our DFT code, with a search for lower electronic states, 2 runs (48 to 59 atoms): 24 to 41 s each on 16 vCPUs (AMD EPYC, Intel Xeon).", "searches for saddles and their ends with a learned potential, and not DFT (59 atoms): 29 s on one shared H100.", "rev-vdW-DF2 force constants of an adsorbate by finite differences in our DFT code, 2 runs (59 atoms): 301 to 500 s each on 16 vCPUs (AMD EPYC)."]}